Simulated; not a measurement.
{"formula": "C9H13ClO4", "space_group": "P2_1", "property": "spin–orbit splittings at the band edges", "method": {"name": "r²SCAN with spin–orbit coupling", "program": "dft", "known_error": "In our tests on 11 semiconductors with no atom heavier than tellurium, r²SCAN's split-off energies were typically 5% under the measured ones (in Carrier and Wei, arXiv:cond-mat/0403409), while its gaps are usually too narrow, and its spin splittings have had only one test against measurement (Sakano et al., arXiv:1205.3005)."}, "notes": ["The bands, and so the gap, were made self-consistent with spin–orbit coupling, with no atom moved.", "Coordinates of k are in the reciprocal axes of the conventional cell.", "The remaining notes are on the crystal's structure and ground state.", "In a crystal of molecules, the gap in r²SCAN+rVV10 was typically 35 to 45% narrower than by G₀W₀ in our tests."], "structure": {"cell": {"a": 9.318, "b": 4.566, "c": 11.52, "beta": 93.87}, "sites": [["C", "2a", 0.0732, 0, 0.2375], ["C", "2a", 0.0792, 0.3804, 0.7921], ["C", "2a", 0.124, 0.932, 0.3638], ["C", "2a", 0.197, 0.5798, 0.7635], ["C", "2a", 0.2095, 0.5141, 0.9576], ["C", "2a", 0.2725, 0.0659, 0.3908], ["C", "2a", 0.2715, 0.6665, 0.8608], ["C", "2a", 0.384, 0.9595, 0.3111], ["C", "2a", 0.3936, 0.8731, 0.8797], ["H", "2a", -0.001, 0.8753, 0.4918], ["H", "2a", 0.0875, 0.161, 0.7551], ["H", "2a", 0.1382, 0.3521, 0.154], ["H", "2a", 0.1317, 0.6935, 0.3721], ["H", "2a", 0.1432, 0.8825, 0.1808], ["H", "2a", 0.2123, 0.6454, 0.6752], ["H", "2a", 0.2644, 0.3039, 0.39], ["H", "2a", 0.3606, 0.048, 0.2238], ["H", "2a", 0.3708, 1.0316, 0.9471], ["H", "2a", 0.3837, 0.7207, 0.3054], ["H", "2a", 0.4142, 0.9912, 0.8003], ["H", "2a", 0.4911, 0.0307, 0.3428], ["H", "2a", 0.4923, 0.7606, 0.9106], ["O", "2a", 0.0226, 0.0388, 0.4409], ["O", "2a", 0.0775, 0.3042, 0.2177], ["O", "2a", 0.098, 0.3476, 0.9175], ["O", "2a", 0.2495, 0.5191, 0.061], ["Cl", "2a", 0.332, 0.9809, 0.5406]], "relaxed_in": "r²SCAN+rVV10", "starting_structure": "a measured one from the Crystallography Open Database"}, "values": {"r²SCAN_gap_without_the_coupling_eV": 4.08, "r²SCAN_gap_with_the_coupling_eV": 4.08, "valence_top_at": "zone-boundary point k = (0, 0, 0.5)", "conduction_bottom_at": "zone-boundary point k = (0.5, 0, −0.5)", "valence_spin_splitting_meV": 0, "valence_spin_splitting_coefficient_α_eV_Å": "under 0.05", "conduction_spin_splitting_meV": 0, "conduction_spin_splitting_coefficient_α_eV_Å": "under 0.05"}, "ground_state": {"method": "r²SCAN+rVV10", "program": "dft", "energy_above_hull_meV_per_atom": 193, "magnetic_order": "none"}, "notes_on_the_results": {"notes": ["Without the coupling, neither edge is a threefold level that lies clear of the other bands, so no split-off energy is given.", "Spins at the valence edge: the band's two branches lie within 1 meV of each other. Near the zone-boundary point k = (0, 0, 0.5) they have no splitting that is linear in k, or one with a coefficient under 0.05 eV Å.", "Spins at the conduction edge: the band's two branches lie within 1 meV of each other. Near the zone-boundary point k = (0.5, 0, −0.5) they have no splitting that is linear in k, or one with a coefficient under 0.05 eV Å.", "The remaining notes are on the crystal's structure and ground state.", "Its volume ends 8% smaller than in the measured structure from which it began. The calculation leaves out thermal and zero-point expansion."]}, "run_times": {"this_property": ["r²SCAN single point, 2 runs (54 atoms): 11 s (24 k-points) and 19 s (84 k-points) on 16 vCPUs (AMD EPYC).", "r²SCAN single point with band energies, 2 runs (54 atoms, 24 k-points): 24 s (bands at 51 k-points) and 28 s (bands at 74 k-points) on 16 vCPUs (AMD EPYC).", "r²SCAN+SOC single point with band energies (54 atoms, 24 k-points, with a search for the band edges over many further k-points): 2.5 min on 16 vCPUs (AMD EPYC).", "Together these used 61 vCPU-minutes."]}}